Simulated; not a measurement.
{"formula": "ZrTiZnIn", "space_group": "P4mm", "property": "relaxed structure and formation energy", "method": {"name": "r²SCAN", "program": "dft", "known_error": "On alloys and other crystals with few anions or none in our tests, it missed measured formation enthalpies by 0.05 eV per atom and volumes by 1.5% on average. Its competing phases and elements may have used any of our builds. Put on one zero, their energies agreed within 0.13 meV per atom in nine of ten, but about one magnetic run in fifty ended in another state."}, "notes": ["A learned potential took the relaxation's first steps, and DFT finished it. No distortion of lower symmetry was looked for, except any that an order of spins or orbitals brings, so the crystal may be unstable against one.", "The hull is built from a list of measured and predicted phases of these elements, in the same method. Most of those were relaxed by a learned potential and then loosely by DFT, which in a few left the potential's cell as it was.", "In our tests the cohesive energies of 22 transition metals missed by 0.4 eV per atom on average, and a compound carries its elements' errors in proportion.", "The states at the Fermi level are averaged over about 0.1 eV.", "Our list of phases has no other structure of this formula, so none was compared.", "r²SCAN can give a metal moments that are too large, or that the real one lacks, and can choose the wrong order."], "caution": "Some of these results are doubtful; see the notes after them.", "structure": {"cell": {"a": 3.011, "c": 8.284}, "sites": [["Zr", "1a", 0, 0, 0], ["Ti", "1a", 0, 0, 0.4531], ["Zn", "1b", 0.5, 0.5, 0.2365], ["In", "1b", 0.5, 0.5, 0.715]], "relaxed_in": "r²SCAN", "before_relaxation": {"source": "a calculated one from the Alexandria database", "space_group": "P4mm", "cell": {"a": 3.002, "c": 8.398}, "sites": [["Zr", "1a", 0, 0, 0], ["Ti", "1a", 0, 0, 0.4528], ["Zn", "1b", 0.5, 0.5, 0.2406], ["In", "1b", 0.5, 0.5, 0.7144]]}}, "values": {"formation_energy_eV_per_atom": -0.292, "energy_above_hull_meV_per_atom": 57, "cohesive_energy_eV_per_atom": 3.85, "band_gap_eV": 0.0, "states_at_fermi_level_per_eV_per_atom": 0.54, "unenhanced_sommerfeld_coefficient_mJ_per_K2_per_mol_of_atoms": 1.28, "density_g_per_cm3": 7.06, "volume_Å3_per_atom": 18.77, "magnetic_order": "ferromagnetic", "kind_of_order_is_decided_in_this_method": false, "net_moment_μB_per_formula_unit": 1.23, "dimensions_of_bonding": 3, "is_polar": true, "nearest_neighbours_Å": {"Ti–Zn": 2.78, "Zr–Zn": 2.89, "In–In": 3.01}, "neighbours": {"Zr": "4 Zn at 2.89 Å, 4 Zr at 3.01 Å and 4 In at 3.18 Å [cuboctahedron]", "Ti": "4 Zn at 2.78 Å, 4 Ti at 3.01 Å and 4 In at 3.04 Å [cuboctahedron]", "Zn": "4 Ti at 2.78 Å, 4 Zr at 2.89 Å and 4 Zn at 3.01 Å [cuboctahedron]", "In": "4 In at 3.01 Å, 4 Ti at 3.04 Å and 4 Zr at 3.18 Å [cuboctahedron]"}, "shortest_distances_of_other_pairs_Å": {"Zr–Ti": 3.75, "Zn–In": 3.96}, "lowest_mixture_of_other_formulas": [{"formula": "ZrIn", "space_group": "P4/mmm", "share_of_atoms": 0.5, "formation_energy_eV_per_atom": -0.434, "structure_is_from": "the Materials Project"}, {"formula": "TiZn", "space_group": "P4/mmm", "share_of_atoms": 0.5, "formation_energy_eV_per_atom": -0.263, "structure_is_by_analogy": true}], "energy_above_that_mixture_meV_per_atom": 57}, "notes_on_the_results": {"notes": ["The formation energy is relative to ω-Zr (lower in r²SCAN than its usual form), ω-Ti (lower in r²SCAN than its usual form), hcp Zn and tetragonal In.", "The magnetic order is undecided, since the lowest states are too close to rank with confidence."]}, "run_times": {"relaxation_and_ground_state": ["The learned potential PET-MAD, first guess at the structure, which DFT may not use (4 atoms): 15 s on 4 vCPUs (AMD EPYC).", "r²SCAN single point, 12 runs: from 6 s (4 atoms, 384 k-points, light settings) to 55 s (16 atoms, 96 k-points, spin-polarised, light settings) on 4 vCPUs (AMD EPYC), summing to 4.8 min.", "r²SCAN single point, 2 runs (spin-polarised): 19 s (8 atoms, 1,536 k-points) and 82 s (16 atoms, 768 k-points) on 16 vCPUs (AMD EPYC).", "r²SCAN relaxation (4 atoms, 486 k-points, spin-polarised, 6 steps): 27 s on 4 vCPUs (AMD EPYC).", "r²SCAN relaxation, 6 runs (spin-polarised): from 14 s (8 atoms, 288 k-points, 4 steps) to 2.1 min (16 atoms, 768 k-points, 4 steps) on 16 vCPUs (AMD EPYC), summing to 4.5 min.", "r²SCAN single point with band energies (4 atoms, 3,072 k-points, bands at 278 k-points, spin-polarised): 11 s on 16 vCPUs (AMD EPYC).", "Together these used 2.1 vCPU-hours."]}}